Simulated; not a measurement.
{"formula": "Mn3TiO8", "space_group": "P6_3mc", "property": "Bader charges", "method": {"name": "r²SCAN+U (U = 1.7 eV on Mn and 1.4 eV on Ti), with Bader's analysis of the density", "program": "our DFT code", "known_error": "In our tests on over 100 crystals, our DFT code's and VASP's mean charges of an element differed by 0.01 e in the median, and by about 0.3 e at most, in perchlorates, where our DFT code's match a calculation with all the electrons."}, "notes": ["Sites are numbered by element in the order of the structure's list, and are given only where an element's atoms differ by 0.05 e or more.", "A Bader charge is not an oxidation state: in a salt it's usually smaller, and in an alloy it also counts how the atoms share the space.", "Our own script averages the atoms' charges, and gives any maximum of the density on a bond between two like atoms of a non-metal or metalloid to those atoms.", "The remaining notes are on the crystal's structure and ground state.", "In our tests on oxides, the gap in r²SCAN with a U missed measured ones by 0.5 eV on average, and was about as often too wide as too narrow.", "r²SCAN+U can choose the wrong magnetic order, or give one to a crystal that really has none."], "caution": "The crystal's structure or ground state is in some doubt; see the notes after the results.", "structure": {"cell": {"a": 5.686, "c": 8.936}, "sites": [["Mn", "6c", 0.1681, 0.8319, 0], ["Ti", "2b", "1/3", "2/3", 0.2821], ["O", "2a", 0, 0, 0.1032], ["O", "2b", "1/3", "2/3", 0.8908], ["O", "6c", 0.1653, 0.8347, 0.3874], ["O", "6c", 0.4805, 0.5195, 0.1206]], "relaxed_in": "r²SCAN+U (U = 1.7 eV on Mn and 1.4 eV on Ti)", "starting_structure": "a calculated one from the Alexandria database"}, "values": {"mean_charges_e": {"Mn": 2.0, "Ti": 2.4, "O": -1.05}, "charges_of_unlike_sites_e": {"O1": -1.0, "O2": -1.0, "O3": -1.12, "O4": -1.02}, "mean_basin_volumes_Å3": {"Mn": 6.7, "Ti": 7.0, "O": 12.3}}, "ground_state": {"method": "r²SCAN+U", "program": "our DFT code", "energy_above_hull_meV_per_atom": 49, "magnetic_order": "ferromagnetic"}, "notes_on_the_results": {"notes": ["The remaining notes are on the crystal's structure and ground state.", "Learned potentials relaxed some other structures of this formula and put them higher, and DFT didn't calculate them, so one may still be lower."]}, "run_times": {"this_property": ["Our DFT code, r²SCAN+U single point with Bader charges (24 atoms, 294 k-points, spin-polarised): 44 s on 16 vCPUs (AMD EPYC)."]}}